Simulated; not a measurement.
{"formula": "UIBr3", "space_group": "C2/m", "property": "refractive index and optical absorption", "method": {"name": "r²SCAN+rVV10 by independent particles, moved to HSE06's gap, without excitons, local fields, phonons or spin–orbit coupling", "program": "dft", "known_error": "We have no test on magnets, and in our tests on 54 other crystals with direct gaps over 1.2 eV, it missed the refractive index measured below the gap by 3% on average."}, "notes": ["Spin–orbit coupling, which is left out, splits a partly filled f shell, and may change the gap and this spectrum markedly.", "The onsets share the error of HSE06's gap. We have no test on such magnets, and in our tests on four magnetic dioxides of actinides HSE06 missed the measured gap by 0.3 eV on average.", "The remaining notes are on the crystal's structure and ground state.", "A partly filled 5f shell has several states in r²SCAN, and a calculation can end in one that is up to 0.1 eV per atom above the lowest, with another gap and another ranking of the magnetic orders.", "The ground state's moments on uranium are the spins alone, without the orbital moments that spin–orbit coupling brings. The real moments on uranium, and their order, may be quite different, or they may vanish.", "r²SCAN puts the filled 5f levels of uranium too high and the empty ones too low, so the real gap may be much wider than r²SCAN's, as it was by 1.5 to 2 eV in our tests of three dioxides.", "With spin–orbit coupling a gap in r²SCAN+rVV10 is usually too narrow, so it needn't be nearer the real one than the gap without.", "r²SCAN+rVV10 can choose the wrong magnetic order, or give one to a crystal that really has none."], "values": {"refractive_index_at_long_wavelengths": 2.02, "electronic_permittivity": 4.1, "refractive_index_at_589_nm": 2.12, "refractive_index_at_589_nm_by_polarisation": {"at 43° from c": 2.03, "along b": 2.08, "at 37° from a": 2.23}, "birefringence_at_long_wavelengths": 0.149, "birefringence_at_589_nm": 0.199, "abbe_number": null, "onset_of_direct_absorption_at_1_per_μm_eV": 2.62, "onset_above_band_gap_eV": 0.08, "onset_of_direct_absorption_at_10_per_μm_eV": 3.65, "direct_absorption_at_589_nm_per_μm": 0, "efficiency_of_an_ideal_solar_cell_0.5_μm_thick_by_direct_absorption_percent": 9.1}, "structure": {"cell": {"a": 11.52, "b": 8.798, "c": 7.28, "beta": 95.61}, "sites": [["U", "4i", 0.2026, 0, 0.4329], ["I", "4i", 0.0654, 0, 0.767], ["Br", "4i", 0.3365, 0, 0.1562], ["Br", "8j", 0.1371, 0.3074, 0.3378]], "relaxed_in": "r²SCAN+rVV10", "starting_structure": "a calculated one, made by putting other elements into a structure from the Materials Project or the Crystallography Open Database and relaxing it with the learned potential PET-OMat"}, "ground_state": {"method": "r²SCAN+rVV10", "program": "dft", "energy_above_hull_meV_per_atom": 4, "magnetic_order": "antiferromagnetic"}, "notes_on_the_results": {"notes": ["Every transition is moved up by 1.65 eV, which makes the least direct gap 2.55 eV, as in HSE06. That is also its band gap.", "The transition across r²SCAN+rVV10's least direct gap is forbidden or nearly so: its Kane energy 2|p|²/m is under 0.01 eV. No transition at that point up to 3.0 eV higher has a mean Kane energy of 1 eV.", "Some polarisation reaches 1 per μm at 2.59 eV, and at 2.90 eV all of them do, a spread of 0.31 eV. The first polarisation lies at 12° from a and the last nearly perpendicular to the ab plane, 88° apart.", "Up to 10 eV, the mean ε₂, smoothed by 0.1 eV, has 6 peaks, of which the lowest in energy and the most prominent are 0.62 at 2.9 eV, 2.8 at 5.5 eV, 3.8 at 7.2 eV and 4.9 at 9.0 eV.", "The mean index rises by 0.1196 from 656 to 486 nm, for an Abbe number of 9.3, which doesn't count, since the crystal absorbs at or near those wavelengths.", "Sunlight (AM1.5G) offers 5.6 mA/cm² above the band gap of 2.55 eV, of which a film 500 nm thick on a mirror, with no reflection at its front, absorbs 4.4. With only the radiative loss of a perfect absorber with that gap, a film's efficiency would be 9.1%. That is as uncertain as the absorption near the edge.", "The shift exceeds the gap that it corrects, so the strength of the absorption near the edge is uncertain. Where that absorption is strong, the index is uncertain too, even at long wavelengths. In a magnet one shift for all transitions is crude, and those within an ion's own shell, which colour many such crystals, are missing. Local fields would lower the index and the absorption most for light polarised perpendicular to its layers. In our tests on four layered semiconductors, that index less the one within the layers was 0.2 to 0.6 too high, so a large birefringence may be half the real one, and a small one many times too small or of the wrong sign. With uranium, spin–orbit coupling could lower the edge by anything from almost nothing to about 1.2 eV, and no value from this spectrum is corrected for that. If p, d or f levels of uranium and I form a band edge, spin–orbit coupling mixes them, which can brighten a weak or forbidden transition, though not one that parity forbids, and can shrink the spread between polarisations. r²SCAN+rVV10 misplaces the f levels of uranium, so the transitions from or to them are unreliable."]}, "run_times": {"this_property": ["HSE06 single point with band energies, 2 runs (20 atoms, 16 k-points, bands at 4 k-points, spin-polarised): 8.4 to 11 min each on 32 vCPUs (Intel Xeon).", "PBEsol+U single point, 2 runs (20 atoms, 4 k-points, spin-polarised): 19 to 64 s each on 4 vCPUs (Intel Xeon).", "PBEsol+U search for the lowest filling of the orbitals (20 atoms, 4 k-points, spin-polarised, light settings): 3.7 min on 4 vCPUs (Intel Xeon).", "r²SCAN+rVV10 single point with independent-particle optics, 2 runs (20 atoms, 60 k-points, spin-polarised): 80 s (1 k-point for the optics, 82 empty bands) and 17 min (172 empty bands, k·p interpolation between the k-points) on 16 vCPUs (AMD EPYC).", "Together these used 16 vCPU-hours."]}}